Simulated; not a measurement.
{"formula": "VMnGa2", "space_group": "P4/mmm", "property": "orbital make-up of the electronic states", "method": {"name": "r²SCAN, with Löwdin's projections of the states", "program": "our DFT code", "known_error": "In our tests on 61 crystals, our DFT code and VASP agreed within 0.05 eV on a centre and 1 point on a share nine times in ten, but another choice of orbitals often changes a share by 10 to 60% of itself, and typically moves a centre by 0.1 eV, or by 0.3 for an early metal's d and 0.7 for a metal's p."}, "notes": ["Our DFT code projects the states on free atoms' orbitals, made orthogonal by Löwdin's method, and our own script averages over energy, so counts and shares are approximate.", "A shell's centre is the mean energy of the middle 80% of its filled states, over all its element's atoms, and its marks are the means around their 10% and 90% points. Its count includes its share of the bonds, so a formally empty shell has one too.", "Energies are from the Fermi level, and states are counted down to −12 eV, or −17 for V 3d, Ga 4s and Ga 4p. A shell may have gaps between its marks, so its centre is a mean and needn't be a level. Weight in a distant band can pull a mark far out, and the centre too.", "Densities of states are of both spins, and are converged to about 5%, except beside narrow peaks and in dips. Those at the Fermi level are averaged over about 0.1 eV, so beside a steep edge they take in its tail.", "The rest of the states lies in shells that aren't named, such as most elements' outer s, or in no orbital, as between the atoms. Most metals' empty p shells aren't projected on, so their neighbours' counts and shares take in part of that weight.", "The remaining notes are on the crystal's structure and ground state.", "r²SCAN can give a metal moments that are too large, or that the real one lacks, and can choose the wrong order."], "structure": {"cell": {"a": 3.817, "c": 3.885}, "sites": [["V", "1a", 0, 0, 0], ["Mn", "1c", 0.5, 0.5, 0], ["Ga", "2e", 0, 0.5, 0.5]], "relaxed_in": "r²SCAN", "starting_structure": "a calculated one from the Alexandria database"}, "values": {"filled_shells": {"V 3d": {"electrons_per_atom": 4.0, "centre_eV": -1.79, "lower_mark_eV": -4.4, "upper_mark_eV": -0.4}, "Mn 3d": {"electrons_per_atom": 5.6, "centre_eV": -2.89, "lower_mark_eV": -4.5, "upper_mark_eV": -1.0}, "Ga 4s": {"electrons_per_atom": 1.1, "centre_eV": -7.31, "lower_mark_eV": -10.4, "upper_mark_eV": -2.9}, "Ga 4p": {"electrons_per_atom": 2.5, "centre_eV": -3.93, "lower_mark_eV": -8.5, "upper_mark_eV": -1.1}}, "states_at_the_fermi_level_per_eV_per_atom": 0.5, "mean_states_per_eV_per_atom_in_ranges_from_the_fermi_level": {"−1.5 to 0 eV": 0.62, "−0.3 to 0 eV": 0.46, "0 to 0.3 eV": 0.59, "0 to 1.5 eV": 0.71}, "shares_at_the_fermi_level_percent": {"V 3d": 57, "Mn 3d": 21, "Ga 4p": 14, "Ga 4s": 2, "the rest": 6}, "states_at_the_fermi_level_per_eV_per_atom_of_its_element": {"V 3d": 1.15, "Mn 3d": 0.42, "Ga 4s": 0.017, "Ga 4p": 0.14}}, "ground_state": {"method": "r²SCAN", "program": "our DFT code", "energy_above_hull_meV_per_atom": 55, "magnetic_order": "ferrimagnetic"}, "notes_on_the_results": {"notes": ["Within 1.5 eV of the Fermi level the density of states, per eV and atom and averaged over about 0.1 eV, is highest (0.97) at +1.40 eV. Within 1.5 eV of the Fermi level it is lowest (0.46) at −0.25 eV."]}, "run_times": {"this_property": ["Our DFT code, r²SCAN single point with density of states (4 atoms, 9×9×9 k-mesh, 17×17×17 k-mesh for the density of states, spin-polarised): 60 s on 4 vCPUs (Intel Xeon)."]}}